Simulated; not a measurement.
{"formula": "RbZn2(HPO4)(PO4)", "space_group": "P-1", "property": "band gap", "method": {"name": "HSE06, without phonons or spin–orbit coupling, but for the values that name the coupling", "program": "dft"}, "notes": ["HSE06's band edges were sought on its k-mesh, at points where the ground state's bands lie at or near their edges, and where its own levels pointed to a narrower gap. So a place that symmetry doesn't fix is usually taken from those bands, and is only rough.", "Coordinates of k are in the reciprocal axes of the conventional cell."], "structure": {"cell": {"a": 5.237, "b": 8.87, "c": 9.76, "alpha": 75.36, "beta": 77.3, "gamma": 73.74}, "sites": [["Rb", "2i", 0.2079, 0.2064, 0.3213], ["Zn", "2i", 0.1144, 0.1166, 0.7734], ["Zn", "2i", 0.3094, 0.3887, 0.8883], ["H", "2i", 0.44, 0.5797, 0.5963], ["P", "2i", 0.17, 0.7443, 0.9506], ["P", "2i", 0.3876, 0.7471, 0.3862], ["O", "2i", 0.0282, 0.2686, 0.9021], ["O", "2i", 0.0706, 0.9046, 0.8528], ["O", "2i", 0.0849, 0.7971, 0.3863], ["O", "2i", 0.1475, 0.6116, 0.8823], ["O", "2i", 0.4285, 0.6951, 0.5493], ["O", "2i", 0.4557, 0.7265, 0.9757], ["O", "2i", 0.4732, 0.3983, 0.6844], ["O", "2i", 0.4834, 0.1119, 0.6801]], "relaxed_in": "r²SCAN", "starting_structure": "a measured one from the Crystallography Open Database"}, "values": {"band_gap_eV": 5.96, "gap_type": "indirect", "valence_top_at": "near k = (0.33, 0, −0.33)", "conduction_bottom_at": "Γ", "least_direct_gap_eV": 6.0, "least_direct_gap_at": "Γ", "band_gap_with_spin_orbit_eV": 5.96}, "ground_state": {"method": "r²SCAN", "program": "dft", "energy_above_hull_meV_per_atom": 0, "band_gap_eV": 4.66, "magnetic_order": "none"}, "notes_on_the_results": {"notes": ["Spin–orbit coupling doesn't change the gap in r²SCAN on this structure, and so is taken not to change HSE06's."], "on_the_method": {"known_error": "In our tests on crystals other than halides to which it gave 4 to 6 eV, HSE06 missed 14 measured band gaps by 0.4 eV on average, nearly always too narrow, and 28 edges of absorption by as much, either way."}}, "run_times": {"this_property": ["HSE06 single point with band energies (28 atoms, 18 k-points, bands at 7 k-points): 45 s on 16 vCPUs (AMD EPYC).", "r²SCAN+SOC single point with band energies (28 atoms, 24 k-points, with a search for the band edges over many further k-points): 24 s on 16 vCPUs (AMD EPYC).", "Together these used 18 vCPU-minutes.", "Of these, the runs added for a study of the band edges with spin–orbit coupling (methods run: r²SCAN+SOC) used 6.4 vCPU-minutes.", "A calculation may also rest on runs that weren't added for it."]}}